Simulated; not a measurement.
{"formula": "C12H10O2PbS2", "space_group": "P2_1/c", "property": "refractive index and optical absorption", "method": {"name": "r²SCAN+rVV10 by independent particles, moved to HSE06's gap, without excitons, local fields, phonons or spin–orbit coupling", "program": "dft", "known_error": "In our tests on 54 crystals with direct gaps over 1.2 eV, it missed the refractive index measured below the gap by 3% on average, while Abbe numbers were about a quarter too high, and absorption near the edge was often only half the measured."}, "notes": ["Local fields would lower the index and the absorption most for light polarised perpendicular to its layers. In our tests on four layered semiconductors, that index less the one within the layers was 0.2 to 0.6 too high, so a large birefringence may be half the real one, and a small one many times too small or of the wrong sign. If p, d or f levels of Pb form a band edge, spin–orbit coupling mixes them, which can brighten a weak or forbidden transition, though not one that parity forbids, and can shrink the spread between polarisations.", "The onsets share the error of HSE06's gap. In our tests on 56 compounds of Tl, Pb or Bi, HSE06 without spin–orbit coupling missed the measured gap by 0.5 eV on average, and was usually too wide.", "Coordinates of k are in the reciprocal axes of the conventional cell.", "The remaining notes are on the crystal's structure and ground state.", "Without spin–orbit coupling, the gap in r²SCAN+rVV10 of a compound of Pb, Bi or Po can be far wider than the real one, as it is in PbTe and Bi₂Te₃.", "With spin–orbit coupling a gap in r²SCAN+rVV10 is usually too narrow, so it needn't be nearer the real one than the gap without."], "caution": "Some of these results are doubtful; see the notes after them.", "values": {"refractive_index_at_long_wavelengths": 2.15, "electronic_permittivity": 4.63, "refractive_index_at_589_nm": 2.32, "refractive_index_at_589_nm_by_polarisation": {"nearly perpendicular to the ab plane": 2.12, "along b": 2.35, "at 9° from a": 2.47}, "birefringence_at_long_wavelengths": 0.302, "birefringence_at_589_nm": 0.354, "abbe_number": null, "onset_of_direct_absorption_at_1_per_μm_eV": 2.36, "onset_above_band_gap_eV": 0.48, "onset_of_direct_absorption_at_10_per_μm_eV": 3.38, "direct_absorption_at_589_nm_per_μm": 0, "efficiency_of_an_ideal_solar_cell_0.5_μm_thick_by_direct_absorption_percent": 11.6}, "structure": {"cell": {"a": 14.987, "b": 5.11, "c": 7.554, "beta": 97.71}, "sites": [["Pb", "2a", 0, 0, 0], ["H", "4e", 0.1932, 0.1408, 0.7084], ["H", "4e", 0.2325, 0.6422, 0.5048], ["H", "4e", 0.3529, 0.1419, 0.6652], ["H", "4e", 0.3927, 0.6445, 0.4637], ["H", "4e", 0.491, 0.335, 0.7531], ["C", "4e", 0.2007, -0.0009, 0.3576], ["C", "4e", 0.2364, 0.2985, 0.7645], ["C", "4e", 0.2581, 0.7008, 0.9295], ["C", "4e", 0.3267, 0.2975, 0.741], ["C", "4e", 0.3485, 0.7001, 0.9072], ["C", "4e", 0.3828, 0.0013, 0.3126], ["O", "4e", 0.4719, -0.0083, 0.2892], ["S", "4e", 0.0853, 0.502, 0.8846]], "relaxed_in": "r²SCAN+rVV10", "starting_structure": "a measured one from the Crystallography Open Database"}, "ground_state": {"method": "r²SCAN+rVV10", "program": "dft", "energy_above_hull_meV_per_atom": 184, "magnetic_order": "none"}, "notes_on_the_results": {"notes": ["Every transition is moved up by 0.55 eV, which makes the least direct gap 2.13 eV, as in HSE06. The band gap in HSE06 is 1.88 eV, and without phonons nothing is absorbed between the two.", "The transition across r²SCAN+rVV10's least direct gap, at the zone-boundary point k = (0.5, 0, 0), is weak: its Kane energy 2|p|²/m is 0.03 eV, as a mean over polarisations. The first transition at that point whose mean Kane energy is 1 eV or more lies 1.15 eV higher.", "Some polarisation reaches 1 per μm at 2.31 eV, and at 2.84 eV all of them do, a spread of 0.53 eV. The first polarisation lies at 34° from c and the last at 45° from a, 86° apart.", "Up to 9 eV, the mean ε₂, smoothed, has peaks of 5.8 at 4.5 eV, 5.9 at 5.4 eV and 6.1 at 5.9 eV.", "The mean index rises by 0.1547 from 656 to 486 nm, for an Abbe number of 8.5, which doesn't count, since the crystal absorbs at or near those wavelengths.", "Sunlight (AM1.5G) offers 17.4 mA/cm² above the band gap of 1.88 eV, of which a film 500 nm thick on a mirror, with no reflection at its front, absorbs 8.0 by direct transitions. With only the radiative loss of a perfect absorber with that gap, a film's efficiency would be 11.6%.", "Spin–orbit coupling, which is left out, narrows the least direct gap by 0.28 eV, and may move the onsets by as much. The absorption at 589 nm could then be much stronger.", "The remaining notes are on the crystal's structure and ground state.", "The crystal's relaxation moved far from the starting structure."]}, "run_times": {"this_property": ["HSE06 single point with band energies (54 atoms, 32 k-points, bands at 4 k-points): 46 s on 32 vCPUs (AMD EPYC).", "r²SCAN+rVV10 single point with independent-particle optics, 2 runs (54 atoms, 36 k-points): 34 s (1 k-point for the optics, 71 empty bands) and 8.9 min (136 empty bands) on 16 vCPUs (AMD EPYC).", "Together these used 2.9 vCPU-hours."]}}